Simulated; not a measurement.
{"formula": "Cu2CoSnS4", "space_group": "I-42m", "property": "the gap in a hybrid made for molecules, with unscreened exchange at long range", "method": {"name": "a long-range corrected hybrid, starting from the crystal as relaxed in r²SCAN", "program": "dft", "settings": {"hybrid": "CAM-B3LYP"}, "run_in": "CAM-B3LYP", "as_run": ["The DFT code calculated the crystal as relaxed in r²SCAN, with no atom moved and in its magnetic order, in CAM-B3LYP, which has 19% exact exchange at short range and 65% at long range, with parameters fitted to molecules."], "in_general": "CAM-B3LYP (Yanai et al., 2004) and LC-ωPBE (Vydrov and Scuseria, 2006) lack a crystal's screening. Spin–orbit coupling and zero-point motion are left out. Allowing for those, in our tests CAM-B3LYP's gaps were 1 to 3 eV too wide in semiconductors and main-group oxides, and LC-ωPBE's 4 to 5, reaching 5 and 7 with partly filled d shells. CAM-B3LYP was within about 1 eV in alkali halides and alkaline-earth fluorides. The DFT code gives the levels and the moments. Our own scripts find the band edges, taking levels between the k-mesh's points from a like hybrid of shorter range."}, "notes": ["The DFT code calculated the crystal as relaxed in r²SCAN, with no atom moved and in its magnetic order, in CAM-B3LYP, which has 19% exact exchange at short range and 65% at long range, with parameters fitted to molecules."], "structure": {"cell": {"a": 5.382, "c": 10.712}, "sites": [["Cu", "4d", 0, 0.5, 0.25], ["Co", "2a", 0, 0, 0], ["Sn", "2b", 0, 0, 0.5], ["S", "8i", 0.2369, 0.2369, 0.1315]], "relaxed_in": "r²SCAN", "starting_structure": "a measured one from the Crystallography Open Database"}, "values": {"band_gap_by_CAM-B3LYP_in_eV": 4.22}, "notes_on_the_results": {"notes": ["Band gap (CAM-B3LYP): 4.22 eV, indirect. The least direct gap is 4.26 eV. That is in the zone of the magnetic cell, which is twice as large as the crystal's primitive cell and folds its bands. r²SCAN's own gap is 0.69 eV, and its least direct gap is 0.78 eV.", "Moments in CAM-B3LYP: Co 2.47 (2.25 before) μB, with a net moment of 0.00 μB per formula unit."]}, "run_times": {"this_calculation": ["CAM-B3LYP single point (16 atoms, 24 k-points, spin-polarised): 4.7 min on 16 vCPUs (AMD EPYC).", "The DFT code, double-range-separated hybrid single point with band energies (16 atoms, 24 k-points, bands at 8 k-points, spin-polarised): 7.1 min on 16 vCPUs (Intel Xeon).", "Together these used 3.1 vCPU-hours."]}}